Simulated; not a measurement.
{"formula": "C10H8BrNO3", "space_group": "P2_1", "property": "electric field gradients and quadrupole couplings", "method": {"name": "r²SCAN+rVV10", "program": "dft", "known_error": "In our tests on 74 crystals, 83 quadrupole couplings of various elements lay typically 10% from the measured ones, and within 25% four times in five, though small ones can be far off."}, "notes": ["The gradients are for atoms at rest. Vzz is the tensor's principal value of largest size. A coupling is the size of eQVzz/h, for the isotope's tabulated quadrupole moment Q (Stone, IAEA, INDC(NDS)-0833, 2021). A site's number counts its element's sites in the structure's order.", "Our tests had no ²H, and no ¹⁴N in a molecule. Where water or a CH₃, NH₃ or NH₄ group turns, a measured coupling is an average, and can be far smaller.", "The remaining notes are on the crystal's structure and ground state.", "In a crystal of molecules, the gap in r²SCAN+rVV10 was typically 35 to 45% narrower than by G₀W₀ in our tests."], "caution": "Some of these results are doubtful; see the notes after them.", "values": {"sites": {"C1": {"Vzz_1e21_V_per_m2": -4.7, "asymmetry": 0.42}, "C2": {"Vzz_1e21_V_per_m2": 4.48, "asymmetry": 0.34}, "C3": {"Vzz_1e21_V_per_m2": 0.93, "asymmetry": 0.59}, "C4": {"Vzz_1e21_V_per_m2": -2.21, "asymmetry": 0.32}, "C5": {"Vzz_1e21_V_per_m2": -2.1, "asymmetry": 0.3}, "C6": {"Vzz_1e21_V_per_m2": 4.79, "asymmetry": 0.25}, "C7": {"Vzz_1e21_V_per_m2": -3.08, "asymmetry": 0.28}, "C8": {"Vzz_1e21_V_per_m2": 3.01, "asymmetry": 0.26}, "C9": {"Vzz_1e21_V_per_m2": 1.01, "asymmetry": 0.99}, "C10": {"Vzz_1e21_V_per_m2": 2.51, "asymmetry": 0.26}, "H1": {"Vzz_1e21_V_per_m2": 2.5, "asymmetry": 0.05, "isotope": "2H", "quadrupole_coupling_size_MHz": 0.173, "highest_NQR_line_MHz": 0.132}, "H2": {"Vzz_1e21_V_per_m2": 2.6, "asymmetry": 0.1, "isotope": "2H", "quadrupole_coupling_size_MHz": 0.18, "highest_NQR_line_MHz": 0.139}, "H3": {"Vzz_1e21_V_per_m2": 2.91, "asymmetry": 0.09, "isotope": "2H", "quadrupole_coupling_size_MHz": 0.201, "highest_NQR_line_MHz": 0.155}, "H4": {"Vzz_1e21_V_per_m2": 2.93, "asymmetry": 0.1, "isotope": "2H", "quadrupole_coupling_size_MHz": 0.202, "highest_NQR_line_MHz": 0.156}, "H5": {"Vzz_1e21_V_per_m2": 2.81, "asymmetry": 0.02, "isotope": "2H", "quadrupole_coupling_size_MHz": 0.194, "highest_NQR_line_MHz": 0.147}, "H6": {"Vzz_1e21_V_per_m2": 2.74, "asymmetry": 0.06, "isotope": "2H", "quadrupole_coupling_size_MHz": 0.189, "highest_NQR_line_MHz": 0.145}, "H7": {"Vzz_1e21_V_per_m2": 2.84, "asymmetry": 0.09, "isotope": "2H", "quadrupole_coupling_size_MHz": 0.197, "highest_NQR_line_MHz": 0.152}, "H8": {"Vzz_1e21_V_per_m2": 2.53, "asymmetry": 0.03, "isotope": "2H", "quadrupole_coupling_size_MHz": 0.175, "highest_NQR_line_MHz": 0.133}, "O1": {"Vzz_1e21_V_per_m2": 25.2, "asymmetry": 0.55, "isotope": "17O", "quadrupole_coupling_size_MHz": 15.6, "highest_NQR_line_MHz": 4.44}, "O2": {"Vzz_1e21_V_per_m2": 15.7, "asymmetry": 0.51, "isotope": "17O", "quadrupole_coupling_size_MHz": 9.71, "highest_NQR_line_MHz": 2.78}, "O3": {"Vzz_1e21_V_per_m2": -16.7, "asymmetry": 0.1, "isotope": "17O", "quadrupole_coupling_size_MHz": 10.3, "highest_NQR_line_MHz": 3.09}, "N": {"Vzz_1e21_V_per_m2": 3.04, "asymmetry": 0.28, "isotope": "14N", "quadrupole_coupling_size_MHz": 1.5, "highest_NQR_line_MHz": 1.23}, "Br": {"Vzz_1e21_V_per_m2": 79.2, "asymmetry": 0.11, "Vzz_axis": "towards a neighbouring C", "isotope": "79Br", "quadrupole_coupling_size_MHz": 591, "highest_NQR_line_MHz": 296}}}, "structure": {"cell": {"a": 6.973, "b": 6.855, "c": 9.949, "beta": 97.09}, "sites": [["C", "2a", 0.1453, 0, 0.3534], ["C", "2a", 0.178, 0.9344, 0.588], ["C", "2a", 0.1795, 0.8116, 0.3232], ["C", "2a", 0.2222, 0.0581, 0.9507], ["C", "2a", 0.2317, 0.0499, 0.7143], ["C", "2a", 0.2586, 0.6785, 0.4272], ["C", "2a", 0.2888, 0.2476, 0.9555], ["C", "2a", 0.302, 0.2387, 0.7186], ["C", "2a", 0.3156, 0.7696, 0.5642], ["C", "2a", 0.3335, 0.3413, 0.8396], ["H", "2a", 0.0329, 0.8742, 0.5912], ["H", "2a", 0.0979, 0.1101, 0.2781], ["H", "2a", 0.1533, 0.7618, 0.2193], ["H", "2a", 0.1877, 0.9756, 0.0369], ["H", "2a", 0.3126, 0.6615, 0.6441], ["H", "2a", 0.3256, 0.3071, 0.6237], ["H", "2a", 0.3833, 0.491, 0.8436], ["H", "2a", 0.4637, 0.8247, 0.5671], ["O", "2a", 0.1444, 0.7792, 0.8293], ["O", "2a", 0.1608, 0.0742, 0.4779], ["O", "2a", 0.2888, 0.5044, 0.4067], ["N", "2a", 0.198, 0.9585, 0.8314], ["Br", "2a", 0.3142, 0.3751, 0.125]], "relaxed_in": "r²SCAN+rVV10", "starting_structure": "a measured one from the Crystallography Open Database"}, "ground_state": {"method": "r²SCAN+rVV10", "program": "dft", "energy_above_hull_meV_per_atom": 392, "magnetic_order": "none"}, "notes_on_the_results": {"notes": ["Among the atoms of Br, Vzz lies along 2 different directions.", "By Löwdin's projections, Br's p orbital along the axis of Vzz holds 1.15 electrons, and the two across it 1.94 each on average. These counts move charge from anions to cations, so they compare only between sites with like neighbours, and to about 0.03 electron. In our tests such counts followed large changes of a gradient, but not always those of about 10%.", "Where the asymmetry is near 1, Vzz's sign and axis say little."]}, "run_times": {"this_property": ["r²SCAN+rVV10 single point with electric field gradients (46 atoms, 90 k-points): 23 s on 16 vCPUs (AMD EPYC).", "r²SCAN+rVV10 single point (46 atoms, 90 k-points): 34 s on 16 vCPUs (AMD EPYC).", "Together these used 15 vCPU-minutes."]}}